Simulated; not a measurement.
{"formula": "Cs2MnVSe4", "space_group": "Fddd", "property": "magnetic ordering temperature, exchange couplings and magnons", "method": {"name": "r²SCAN linear response, with a classical Monte Carlo", "program": "The DFT code and UppASD 6.0.2"}, "notes": ["These values belong to the calculated collinear order, which may well not be the real one, and another order would have others.", "The spins are turned slightly, with all the electrons free to relax, and the energy is mapped on E = −Σ J e·e over pairs of unit vectors, so a positive J favours parallel spins.", "The Curie–Weiss temperature is much rougher than an ordering temperature, and can have the wrong sign where couplings compete.", "A coupling's neighbours are the number of such pairs that an atom of its first site has, on average.", "The remaining notes are on the crystal's structure and ground state.", "Without a U, the gap in r²SCAN+rVV10 of a compound with moments on an open d shell can be several times too narrow.", "r²SCAN+rVV10 can choose the wrong magnetic order, or give one to a crystal that really has none."], "caution": "Some of these results are doubtful; see the notes after them.", "values": {"neel_temperature_K": 25, "mean_field_temperature_K": 251, "curie_weiss_temperature_K": 16, "model_keeps_the_order": true, "magnon_bandwidth_meV": 218, "mean_spins_with_what_they_induce_μB": {"Mn": 4.5, "V": 0.51}, "chief_couplings": [{"pair": "Mn–V", "distance_Å": 2.94, "neighbours": 2, "spins": "opposed", "J_meV": -27.8}, {"pair": "Mn–V", "distance_Å": 7.16, "neighbours": 2, "spins": "parallel", "J_meV": 0.3}, {"pair": "Mn–Mn", "distance_Å": 5.88, "neighbours": 2, "spins": "parallel", "J_meV": 8.4}, {"pair": "V–V", "distance_Å": 8.47, "neighbours": 4, "spins": "half opposed", "J_meV": -0.12}]}, "structure": {"origin_choice": 2, "cell": {"a": 5.884, "b": 14.326, "c": 25.103}, "sites": [["Cs", "16g", -0.375, 0.125, 0.3035], ["Mn", "8a", 0.125, 0.125, 0.125], ["V", "8b", 0.125, 0.125, 0.625], ["Se", "32h", 0.1034, 0.2799, 0.9286]], "relaxed_in": "r²SCAN+rVV10", "starting_structure": "a guess, made by putting other elements into another crystal's structure, and relaxing or resizing it with learned potentials"}, "ground_state": {"method": "r²SCAN+rVV10", "program": "dft", "energy_above_hull_meV_per_atom": 21, "magnetic_order": "antiferromagnetic", "kind_of_order_is_decided_in_this_method": null}, "notes_on_the_results": {"notes": ["In this calculation it is an insulator, with a gap of 0.52 eV. That is judged on a k-mesh, between whose points so narrow a gap may close.", "All of one atom's couplings add up to: Mn +72.6, V +55.7 meV. In such a sum each counts as positive where it favours this order. The model fades them out between 7 and 14 Å, and each sum is of the faded ones, though the chief couplings are given whole. In the model, parallel spins lie 56 meV per spin above this order, with the structure held.", "This order isn't quite stable in the model, but cooling it in UppASD finds nothing that is lower by a thousandth of its energy.", "In one direction its order has next to no stiffness, since its layers or chains are hardly coupled or since couplings cancel, and a lone layer or chain of such spins never quite orders. So the Monte Carlo's figure is only an estimate: the temperature at which the order spreads across the finite sample that was simulated, or across one of its layers. Whether and where the real crystal orders would depend on its anisotropy and on quantum fluctuations, which are left out.", "The magnons are from linear spin-wave theory without anisotropy, and a softer mode lies below the long waves, so no speed is given for them.", "The response is on a k-mesh of 45 points, with a smearing of 0.05 eV.", "With the same couplings, quantum spins that all had one S would have mean-field and Curie–Weiss temperatures (S + 1)/S times as large as these classical ones. But the model's moments differ in size, and if the real spins do too, no such factor holds.", "For Cr, Mn, Fe and Ni, r²SCAN's couplings are usually too strong (judging by Alaei et al., arXiv:2504.15764). Classical spins order too low, which partly hides that in the temperature.", "The remaining notes are on the crystal's structure and ground state.", "Whether the kind of order is decided isn't given, since it didn't pass our checks.", "The crystal's relaxation moved far from the starting structure."]}, "run_times": {"this_property": ["r²SCAN single point (32 atoms, 20 k-points, spin-polarised, light settings): 17 s on 16 vCPUs (Intel Xeon).", "r²SCAN single point with exchange couplings (32 atoms, 45 k-points, spin-polarised): 2.7 min on 60 vCPUs (Intel Xeon).", "UppASD, classical Heisenberg Monte Carlo temperature scan with the model's ground state and spin waves (8 spins and 336 couplings per cell, supercells of some thousands of spins): 3.7 min on 2 vCPUs (AMD EPYC).", "UppASD, classical Heisenberg Monte Carlo temperature scan with the model's ground state and spin waves, repeated with runs 16 times as long (8 spins and 336 couplings per cell, supercells of some thousands of spins): 19 min on 4 vCPUs (AMD EPYC).", "Together these used 4.2 vCPU-hours."]}}